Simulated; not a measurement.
{"formula": "EuC2O2N2", "space_group": "R3c", "property": "Mössbauer parameters", "of": {"nucleus": "151Eu"}, "method": {"name": "r²SCAN", "program": "dft", "known_error": "In our tests its isomer shifts missed 26 measured ones by 1.3 mm/s on average, of a range of 14."}, "notes": ["The parameters are for atoms at rest. Velocities are for the γ ray of 21.54 keV. The coupling is eQVzz, for the ground level's tabulated quadrupole moment Q of +903 mb (Stone, IAEA, INDC(NDS)-0833, 2021).", "The isomer shift is against EuF₃, from the density at the nucleus by a straight line that is fitted to the measured shifts of 26 sites. It spreads the shifts of Eu(II) about half as widely again as they are measured. For Eu(III) it has held only in oxides and a fluoride. Beside Cl and Br, r²SCAN left that ion partly divalent, and its shift 4 mm/s too low. We haven't compared this nucleus's calculated couplings with measured ones.", "Spin–orbit coupling is left out, which can move the gradients at and beside Eu. In our tests it moved some heavy elements' by next to nothing, and Bi's in Bi₂Se₃ by over half.", "The gradients are those of the magnetic state, whose order, uneven filling of the orbitals or slight distortion can give a site a gradient or an asymmetry that the structure's symmetry forbids.", "The remaining notes are on the crystal's structure and ground state.", "r²SCAN can make the volume of a compound of divalent Eu 5% too small.", "r²SCAN puts europium's filled 4f states too high, so the real gap may be much wider than r²SCAN's.", "r²SCAN can choose the wrong magnetic order, or give one to a crystal that really has none."], "structure": {"cell": {"a": 11.844, "c": 12.371}, "sites": [["Eu", "18b", 0.0036, 0.3584, 0], ["C", "18b", 0.1208, 0.0216, 0.1383], ["C", "18b", 0.1267, 0.0406, 0.8774], ["O", "18b", 0.1395, 0.4262, 0.8114], ["O", "18b", 0.1664, 0.4161, 0.5379], ["N", "18b", 0.0228, 0.1253, 0.637], ["N", "18b", 0.0424, 0.131, 0.379]], "relaxed_in": "r²SCAN", "starting_structure": "a measured one from the Crystallography Open Database"}, "values": {"sites": {"Eu": {"isomer_shift_mm_per_s": -13.0, "quadrupole_coupling_mm_per_s": -21.04, "Vzz_1e21_V_per_m2": -16.7, "asymmetry": 0.51, "Vzz_axis": "at 75° to its shortest bond (to O)"}}}, "ground_state": {"method": "r²SCAN", "program": "dft", "energy_above_hull_meV_per_atom": 1, "magnetic_order": "ferromagnetic"}, "notes_on_the_results": {"notes": ["No hyperfine field is given, since in our tests at Eu and Gd its contact part was 3 to 8 times the whole measured field."]}, "run_times": {"this_property": ["r²SCAN single point with electric field gradients (42 atoms, 108 k-points, spin-polarised): 94 s on 16 vCPUs (AMD EPYC)."]}}